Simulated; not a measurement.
{"formula": "Cs2CuBrCl6", "space_group": "I4/mmm", "property": "band gap", "method": {"name": "HSE06, without phonons or spin–orbit coupling, but for the values that name the coupling", "program": "dft", "known_error": "In our tests on 80 compounds of Cu or Ag, HSE06 missed the measured gap by 0.35 eV on average, and was usually too narrow."}, "notes": ["HSE06's band edges were sought on its k-mesh, at points where the ground state's bands lie at or near their edges, and where its own levels pointed to a narrower gap. So a place that symmetry doesn't fix is usually taken from those bands, and is only rough.", "Coordinates of k are in the reciprocal axes of the conventional cell."], "structure": {"cell": {"a": 7.488, "c": 10.471}, "sites": [["Cs", "4d", 0, 0.5, 0.25], ["Cu", "2a", 0, 0, 0], ["Br", "2b", 0, 0, 0.5], ["Cl", "4e", 0, 0, 0.2722], ["Cl", "8h", 0.2067, 0.2067, 0]], "relaxed_in": "r²SCAN+rVV10", "starting_structure": "a calculated one from the Alexandria database"}, "values": {"band_gap_eV": 1.37, "gap_type": "direct", "valence_top_at": "near k = (0.5, 0.5, 0.4)", "conduction_bottom_at": "near k = (0.5, 0.5, 0.4)", "least_direct_gap_eV": 1.37, "band_gap_with_spin_orbit_eV": 1.29}, "ground_state": {"method": "r²SCAN+rVV10", "program": "dft", "energy_above_hull_meV_per_atom": 0, "band_gap_eV": 0.74, "magnetic_order": "none"}, "notes_on_the_results": {"notes": ["The conduction bands are as low at the zone-boundary point k = (0.5, 0.5, 0), to within 0.01 eV.", "The gap with spin–orbit coupling is HSE06's, less the 0.08 eV that the coupling takes from the gap in r²SCAN on this structure."]}, "run_times": {"this_property": ["HSE06 single point with band energies (10 atoms, 75 k-points, bands at 8 k-points): 22 s on 16 vCPUs (Intel Xeon).", "r²SCAN single point, 2 runs (10 atoms): 7 s (3×3×3 k-mesh) and 9 s (5×5×5 k-mesh) on 4 vCPUs (Intel Xeon).", "r²SCAN single point with band energies, 3 runs (10 atoms, 75 k-points): from 10 s (bands at 10 k-points) to 18 s (bands at 61 k-points) on 4 vCPUs (Intel Xeon), summing to 42 s.", "r²SCAN+SOC single point with band energies (10 atoms, 75 k-points, with a search for the band edges over many further k-points): 16 s on 16 vCPUs (Intel Xeon).", "Together these used 14 vCPU-minutes.", "Of these, the runs added for a study of the band edges with spin–orbit coupling (methods run: r²SCAN, r²SCAN+SOC) used 8.1 vCPU-minutes.", "A calculation may also rest on runs that weren't added for it."]}}